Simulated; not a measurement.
{"formula": "FeRh", "space_group": "Pm-3m", "property": "dilute substitutional solute", "of": {"solute": "Cu"}, "method": {"name": "r²SCAN supercell, relaxed in a fixed cell and corrected for its strain", "program": "dft", "known_error": "In pure non-magnetic metals, plain r²SCAN missed 22 measured heats of solution by 0.13 eV on average and up to 0.5, 32 changes of volume by 0.6 Å³ and up to 3.8, with transition metals' the worst, and 18 bindings with a vacancy by 0.07 eV and up to 0.2, and all three heats at saturation were 0.3 to 0.7 eV too high; no compound was checked; no magnet was checked in this functional."}, "notes": ["One atom of Cu took the place of one of Fe or Rh in a ferromagnetic supercell of 64 atoms that repeats every 10.4 Å, and the atoms were relaxed in the fixed cell. Each of two unlike sites was calculated.", "The remaining notes are on the crystal's structure and ground state.", "r²SCAN can give a metal moments that are too large, or that the real one lacks, and can choose the wrong order."], "caution": "The crystal's structure or ground state is in some doubt; see the notes after the results.", "values": {"replaces": "Fe", "heat_of_solution_from_its_element_eV": -0.47, "chemical_potential_of_the_replaced_atom_for_that_heat_from_its_element_eV": -0.46, "heat_of_solution_at_saturation_eV": -0.09, "change_of_volume_Å3_per_solute_atom": -0.7}, "structure": {"cell": {"a": 2.992}, "sites": [["Fe", "1a", 0, 0, 0], ["Rh", "1b", 0.5, 0.5, 0.5]], "relaxed_in": "r²SCAN", "starting_structure": "a measured one from the Crystallography Open Database"}, "ground_state": {"method": "r²SCAN", "program": "dft", "energy_above_hull_meV_per_atom": 0, "magnetic_order": "ferromagnetic"}, "notes_on_the_results": {"notes": ["Its heat of solution on Fe is −0.47 eV, counted from fcc Cu (space group Fm-3m), so dissolving it gives off heat. That is for the growth of the host that favours the solute most, with a chemical potential, counted from the element at 0 K, of −0.46 eV for Fe, in equilibrium with solid FeRh₇ from Alexandria. The heat would be 0.68 eV on Rh, in the growth that favours each. So those differences needn't be site preferences. The Cu prefers the site of Fe to that of Rh by 1.46 eV where the host is grown poorest in Fe, and the site of Fe to that of Rh by 0.84 eV where it is poorest in Rh. At saturation the heat on Fe is −0.09 eV, with chemical potentials, counted from the elements at 0 K, of −0.07 eV for Cu and −0.16 eV for Fe, in equilibrium with solid Fe₅Rh₆Cu from Alexandria. That heat depends on how stable solid Fe₅Rh₆Cu really is, for which only a predicted structure was used. With little or no cost even then, it may dissolve far beyond the dilute limit, or form a compound that isn't listed.", "With the Cu on Fe, relaxing moves the nearest atoms: 8 Rh by 0.03 Å outwards; 6 Fe by 0.04 Å inwards. The Cu stays on the site, and as nearest neighbours has 8 Rh at 2.62 Å and 6 Fe at 2.95 Å. By the cell's stress and the host's bulk modulus, each atom of Cu would shrink the crystal by 0.7 Å³, or 6% of a mean atom's volume. The Cu has next to no moment. It changes the crystal's net moment by −3.27 μB.", "On Rh the Cu would change the volume by −2.4 Å³, and has 8 Fe at 2.57 Å and 6 Rh at 2.97 Å.", "No site between the atoms was calculated. Each cell was relaxed again after the Cu had been pushed 0.3 Å off its place, so that no symmetry could hold it. That gained no more than 0.02 eV. A lower form may still have been missed. Zero-point motion and the entropy of vibrations are left out.", "The remaining notes are on the crystal's structure and ground state.", "The ground state leaves out spin–orbit coupling, which is strong on Rh, and can change or remove the moments, and with them the order and any gap."]}, "run_times": {"this_property": ["Choice of a supercell: 3 s on 16 vCPUs (AMD EPYC).", "r²SCAN single point, 3 runs (2 atoms, 6,912 k-points, spin-polarised): 6 to 14 s each on 4 vCPUs (Intel Xeon), summing to 29 s.", "r²SCAN single point, 6 runs (64 atoms, spin-polarised): from 17 s (3×3×3 k-mesh) to 2.1 min (6×6×6 k-mesh) on 16 vCPUs, summing to 5.7 min.", "r²SCAN relaxation in a fixed cell, 6 runs (64 atoms, 3×3×3 k-mesh, spin-polarised): from 31 s (3 steps) to 6.6 min (5 steps) on 16 vCPUs (Intel Xeon), summing to 16 min.", "Together these used 5.8 vCPU-hours.", "Its runs, timed or not, include those on the perfect crystal, but not any shared ones behind its elements' energies and its competing phases."]}}